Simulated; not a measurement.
{"material": "amorphous Zn₇₀Si₁₆In₁₄ oxide", "family": "amorphous oxide semiconductors", "design": {"base": "Zn", "second": "Si", "second_percent": 16, "third": "In", "third_percent": 14, "fourth": null, "fourth_percent": 0}, "nominal_atomic_percent": {"In": 6.28, "O": 55.16, "Si": 7.17, "Zn": 31.39}, "method": "One cell of this glass, which learned potentials quenched from the melt and DFT then relaxed. One cell's values scatter about the glass's. Springs kept the hot anions from pairing. So fast a quench leaves more disorder than a real glass has, and the composition may really crystallise or unmix. VASP then calculated the cells in r²SCAN+rVV10 at one k-point, without spin. A cell counts as relaxed if no force is over 0.15 eV/Å. A learned potential proposes how the ions follow a strain or a field, and directions in which it slides are pinned. That can leave one cell's modulus a fifth too high. The moduli are Voigt's averages, an upper bound. Neighbours are counted within 1.32 times the cation's usual distance to its three nearest anions, and their means are over the cations. The mean bond length averages each kind of bond's median. The formation energy is from the elements' crystals and molecules, whose runs had their own cutoff and k-meshes, with no correction. The electrons' responses are plain r²SCAN's. ε∞ is from our DFT code, by perturbation theory on a 3×3×3 mesh, with the cells as VASP had relaxed them. The ions' part of κ is VASP's, with Born charges from a finite field at one k-point. The spectrum is VASP's, of independent electrons on a 3×3×3 mesh, with the empty bands raised by HSE06's shift. Tauc's line is fitted where α is 30,000 to 200,000 per cm, and no gap is given where it ends well below the cells' lowest transitions. The index is at 633 nm, from our DFT code's ε∞, with that spectrum's dispersion.", "check_against_measurements": {"summary": "Against measurements on dense films and bulk glasses of oxides and oxynitrides, this method's mean error, and its root-mean-square error in a change, were: density 1% low and 5% (45 cases); Young's modulus 18% low and 21% (29 cases); index 1% high and 3% (34 cases); dielectric constant κ 3% low and 37% (76 cases); Tauc gap 13% low and 23% (31 cases, and 1 with no value). Over amorphous materials of all sorts, they were 1% high and 2% for 50 bond lengths, and 1% high and 13% for 53 coordination numbers. No formation energy or thermal conductivity was compared. Those cases had ε∞ from VASP's finite field at one k-point, so the index and κ with our DFT code's ε∞ haven't been compared with measurements.", "properties": {"density": {"bar": "met", "least_change_taken_as_resolved": "12%"}, "Young's modulus": {"bar": "missed, with an error in a change of 21% (23% among films), against a bar of 11% and 64% for predicting no change", "least_change_taken_as_resolved": "26%"}, "refractive index": {"bar": "missed, with an error in a change of 4.1% among films, against a bar of 3.5% and 19% for predicting no change", "least_change_taken_as_resolved": "7%"}, "dielectric constant κ": {"bar": "missed, with an error in a change of 37% (45% among films), against a bar of 15% and 90% for predicting no change", "least_change_taken_as_resolved": "57%"}, "mean bond length": {"bar": "missed, with an error in a change of 2.7% among films, against a bar of 2% and 22% for predicting no change", "least_change_taken_as_resolved": "4%"}, "mean coordination number": {"bar": "missed, with an error in a change of 13% (15% among films), against a bar of 10% and 69% for predicting no change", "least_change_taken_as_resolved": "17%"}}}, "atoms_in_the_cell": {"In": 6, "O": 54, "Si": 7, "Zn": 31}, "density_g_per_cm3": 5.262, "youngs_modulus_gpa": 102.878, "mean_coordination": 4.386, "mean_bond_length_angstrom": 1.963, "formation_energy_ev_per_atom": -1.904, "static_dielectric_constant": 10.818, "refractive_index": 1.977, "bulk_modulus_gpa": 106.749, "shear_modulus_gpa": 38.405, "electronic_dielectric_constant": 3.755, "hse06_gap_between_levels_at_gamma_ev": 2.845, "failures": [], "structure_from_the_learned_potential": {"cubic_cell_side_angstrom": 10.624, "positions_angstrom": {"In": [[7.762, 1.012, 2.343], [3.49, 2.963, 9.152], [10.271, 7.531, 0.149], [6.212, 7.132, 5.125], [1.734, 9.917, 9.191], [8.317, 7.722, 7.451]], "O": [[8.04, 6.244, 5.823], [9.723, 5.557, 0.592], [5.779, 1.471, 1.766], [10.602, 2.87, 1.333], [10.45, 5.483, 3.414], [5.372, 2.0, 9.016], [9.193, 8.097, 3.689], [4.483, 5.387, 9.028], [10.357, 0.085, 9.581], [8.207, 9.233, 9.046], [1.988, 5.393, 1.026], [0.454, 2.296, 6.746], [5.706, 9.642, 0.006], [7.103, 4.611, 8.777], [3.267, 1.062, 5.323], [9.814, 3.407, 9.404], [9.848, 0.505, 2.415], [9.595, 6.729, 8.759], [4.023, 7.624, 0.531], [2.853, 7.093, 3.446], [8.021, 0.784, 0.083], [10.268, 7.98, 6.374], [3.214, 3.51, 6.957], [7.898, 3.266, 1.791], [7.008, 8.785, 6.256], [6.686, 7.256, 2.993], [0.132, 2.478, 3.916], [5.591, 2.99, 4.286], [4.872, 5.664, 5.5], [3.468, 2.624, 0.602], [10.475, 4.912, 6.113], [2.276, 6.574, 6.714], [4.848, 4.918, 2.202], [1.29, 9.932, 7.088], [1.369, 7.803, 9.51], [3.936, 8.984, 8.725], [6.149, 0.759, 5.63], [4.511, 8.599, 5.522], [9.629, 10.442, 5.658], [3.064, 10.022, 0.286], [1.868, 4.554, 9.07], [6.56, 6.49, 10.518], [3.836, 10.097, 2.964], [8.42, 1.205, 8.19], [8.067, 1.831, 4.328], [8.455, 8.366, 1.204], [2.097, 1.354, 8.767], [2.668, 3.98, 3.84], [7.308, 9.792, 3.249], [1.754, 1.093, 2.355], [1.143, 9.301, 4.574], [7.283, 3.14, 6.382], [0.906, 8.247, 1.714], [6.278, 7.078, 8.041]], "Si": [[6.706, 2.219, 5.157], [6.058, 5.841, 9.087], [4.239, 9.044, 10.318], [8.74, 0.121, 9.34], [0.304, 1.757, 2.472], [7.899, 8.344, 2.749], [0.249, 9.448, 5.96]], "Zn": [[0.859, 4.185, 4.507], [5.907, 1.018, 10.514], [1.258, 6.416, 2.501], [3.053, 3.971, 1.836], [8.871, 2.604, 0.219], [3.793, 5.409, 7.084], [0.685, 4.266, 10.616], [9.328, 4.496, 2.213], [6.968, 2.562, 8.206], [4.748, 10.374, 4.693], [8.614, 4.472, 6.332], [3.782, 2.952, 5.129], [10.532, 9.357, 2.924], [8.824, 5.102, 9.524], [2.784, 7.734, 5.286], [1.244, 4.106, 7.259], [7.739, 10.21, 5.222], [0.034, 1.86, 8.58], [2.927, 8.593, 2.113], [5.936, 3.357, 2.294], [5.472, 6.55, 1.502], [9.789, 1.756, 5.43], [2.147, 1.223, 6.826], [3.656, 0.941, 1.561], [9.753, 6.601, 4.88], [3.931, 5.5, 3.861], [2.262, 0.197, 3.963], [2.775, 6.237, 10.032], [0.764, 6.931, 7.793], [7.127, 8.368, 10.405], [5.209, 8.709, 7.339]]}}, "structure_relaxed_by_dft": {"cubic_cell_side_angstrom": 10.602, "positions_angstrom": {"In": [[7.741, 1.012, 2.337], [3.48, 2.982, 9.129], [10.25, 7.519, 0.146], [6.199, 7.134, 5.108], [1.736, 9.901, 9.18], [8.304, 7.709, 7.429]], "O": [[8.017, 6.239, 5.803], [9.7, 5.549, 0.59], [5.757, 1.458, 1.756], [10.581, 2.865, 1.319], [10.422, 5.466, 3.415], [5.343, 2.005, 8.982], [9.171, 8.08, 3.69], [4.469, 5.362, 9.017], [10.337, 0.075, 9.569], [8.19, 9.207, 9.02], [1.98, 5.383, 1.021], [0.46, 2.295, 6.736], [5.7, 9.622, 0.008], [7.088, 4.583, 8.754], [3.267, 1.05, 5.307], [9.787, 3.395, 9.376], [9.828, 0.501, 2.402], [9.576, 6.721, 8.747], [4.017, 7.602, 0.526], [2.838, 7.075, 3.435], [7.997, 0.787, 0.076], [10.248, 7.965, 6.371], [3.217, 3.502, 6.942], [7.876, 3.257, 1.796], [6.991, 8.781, 6.249], [6.668, 7.238, 2.981], [0.131, 2.472, 3.904], [5.576, 2.975, 4.259], [4.891, 5.64, 5.487], [3.468, 2.627, 0.589], [10.445, 4.911, 6.11], [2.264, 6.549, 6.686], [4.824, 4.906, 2.202], [1.297, 9.923, 7.082], [1.374, 7.789, 9.497], [3.923, 8.967, 8.704], [6.129, 0.769, 5.643], [4.494, 8.569, 5.512], [9.619, 10.428, 5.645], [3.058, 10.004, 0.292], [1.856, 4.554, 9.049], [6.553, 6.459, 10.499], [3.843, 10.062, 2.962], [8.405, 1.199, 8.158], [8.054, 1.815, 4.323], [8.443, 8.356, 1.198], [2.101, 1.359, 8.763], [2.659, 3.972, 3.834], [7.288, 9.776, 3.249], [1.765, 1.091, 2.349], [1.151, 9.264, 4.574], [7.265, 3.145, 6.364], [0.9, 8.228, 1.71], [6.266, 7.054, 8.023]], "Si": [[6.689, 2.219, 5.146], [6.045, 5.815, 9.068], [4.232, 9.025, 10.298], [8.721, 0.117, 9.316], [0.309, 1.752, 2.459], [7.882, 8.329, 2.742], [0.254, 9.43, 5.957]], "Zn": [[0.858, 4.172, 4.511], [5.891, 1.024, 10.476], [1.247, 6.393, 2.499], [3.027, 3.954, 1.838], [8.844, 2.609, 0.217], [3.796, 5.415, 7.057], [0.678, 4.256, 10.596], [9.297, 4.501, 2.212], [6.955, 2.548, 8.185], [4.758, 10.344, 4.692], [8.583, 4.482, 6.34], [3.78, 2.941, 5.116], [10.51, 9.337, 2.923], [8.808, 5.089, 9.497], [2.751, 7.74, 5.267], [1.24, 4.104, 7.242], [7.729, 10.205, 5.224], [0.056, 1.855, 8.578], [2.919, 8.567, 2.104], [5.908, 3.35, 2.262], [5.458, 6.531, 1.501], [9.774, 1.764, 5.428], [2.165, 1.234, 6.816], [3.662, 0.941, 1.559], [9.747, 6.584, 4.877], [3.921, 5.496, 3.863], [2.263, 0.18, 3.953], [2.767, 6.233, 10.011], [0.77, 6.915, 7.789], [7.108, 8.338, 10.377], [5.198, 8.69, 7.327]]}}, "run_times": ["r²SCAN response to a field in our DFT code, 4 runs (96 to 98 atoms): 26 to 29 s each on one H100."]}